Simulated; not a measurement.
{"formula": "KEuPSe4", "space_group": "P2_1/m", "property": "magnetic order and moments", "units": {"net spin moment": "μB per formula unit", "spin moment of Eu": "μB"}, "notes": ["An atom's calculated moment is the spin within a sphere whose radius is about 0.4 of its shortest bond. That isn't what is measured: in an ionic crystal it leaves out part of the ion's spin, a tenth in one test. So no difference from a measured moment is worked out.", "The measured volume is a single paper's, mostly at room temperature, and other papers' can differ from it by 1 or 2%.", "A ground state's magnetic order is among collinear orders.", "A ground state's net spin moment is of the spins alone.", "A ground state's spin moment of Eu is of the spin within an atomic sphere.", "A hybrid's magnetic order is among a few collinear orders from r²SCAN's search.", "The starting structure is a measured one from the Crystallography Open Database, with 14 atoms in the primitive cell.", "Each ground state has the lowest of a few collinear magnetic orders, which needn't be the real crystal's.", "A method without structure_from relaxed the crystal itself. Its time sums all of its runs on this crystal, with any search of magnetic orders. A method with structure_from starts from that ground state, whose runs its time leaves out, and so does one with relaxed_again_from, which then relaxes the crystal by its own method. Runs on elements and free atoms, which many crystals share, are mostly left out too. Machines differ, so like runs' times can differ severalfold. K-points are counted before symmetry."], "notes_on_several_methods": [{"methods": ["LDA", "AM05", "PBE", "PBEsol", "BEEF-vdW", "optB86b-vdW", "optB88-vdW", "PBE+D3", "rev-vdW-DF2", "revPBE+D3", "rVV10", "vdW-DF-cx", "vdW-DF2", "vdW-DF3-opt2", "r²SCAN in VASP 6.6.1", "r²SCAN in ABINIT 10.8.3", "r²SCAN+D3", "r²SCAN+D4"], "note": "The ground state's runs didn't search the filling of the open d or f shell, so a state of lower energy, perhaps with a gap, may have been missed."}], "calculated": {"the local density approximation": [{"method": "LDA", "program": "our DFT code", "qualified_as": {"magnetic order": "undecided", "net spin moment": "in its own antiferromagnetic order"}, "values": {"magnetic order": "antiferromagnetic", "net spin moment": 0.0, "spin moment of Eu": 6.71}, "volume_above_measured_percent": -10.1, "vCPU_hours": 2.6, "longest_run": "Our DFT code, LDA single point with band energies (28 atoms, 120 k-points, bands at 110 k-points, spin-polarised): 2.4 min on 16 vCPUs (AMD EPYC)"}], "GGAs": [{"method": "AM05", "program": "VASP 6.6.1", "qualified_as": {"magnetic order": "undecided"}, "values": {"magnetic order": "ferromagnetic", "net spin moment": 6.93, "spin moment of Eu": 6.74}, "volume_above_measured_percent": 0.0}, {"method": "BLYP", "program": "our DFT code", "qualified_as": {"net spin moment": "in its own antiferromagnetic order"}, "values": {"magnetic order": "antiferromagnetic", "net spin moment": 0.0, "spin moment of Eu": 6.8}, "volume_above_measured_percent": 14.1, "vCPU_hours": 3.9, "longest_run": "Our DFT code, BLYP single point with band energies (28 atoms, 96 k-points, bands at 137 k-points, spin-polarised): 3.2 min on 16 vCPUs (AMD EPYC)"}, {"method": "PBE", "program": "VASP 6.6.1", "qualified_as": {"magnetic order": "undecided", "net spin moment": "in its own antiferromagnetic order"}, "caution": "Some of these results are doubtful; see the notes after them.", "values": {"magnetic order": "antiferromagnetic", "net spin moment": 0.0, "spin moment of Eu": 6.75}, "volume_above_measured_percent": 4.2, "notes_on_the_results": {"notes": ["The order that is lowest in the list has no final run to set against this one, so the pattern of the opposed spins is in doubt."]}}, {"method": "PBE", "program": "our DFT code", "qualified_as": {"magnetic order": "undecided", "net spin moment": "in its own antiferromagnetic order"}, "values": {"magnetic order": "antiferromagnetic", "net spin moment": 0.0, "spin moment of Eu": 6.78}, "volume_above_measured_percent": 4.4, "vCPU_hours": 4.5, "longest_run": "Our DFT code, PBE single point with band energies (28 atoms, 112 k-points, bands at 14 k-points, spin-polarised): 2.7 min on 16 vCPUs (Intel Xeon)"}, {"method": "PBEsol", "program": "our DFT code", "qualified_as": {"magnetic order": "undecided", "net spin moment": "in its own antiferromagnetic order"}, "values": {"magnetic order": "antiferromagnetic", "net spin moment": 0.0, "spin moment of Eu": 6.73}, "volume_above_measured_percent": -4.1, "vCPU_hours": 2.8, "longest_run": "Our DFT code, PBEsol single point with band energies (28 atoms, 120 k-points, bands at 120 k-points, spin-polarised): 2.0 min on 16 vCPUs (AMD EPYC)"}, {"method": "PBEsol", "program": "VASP 6.6.1", "qualified_as": {"magnetic order": "undecided"}, "values": {"magnetic order": "ferromagnetic", "net spin moment": 6.89, "spin moment of Eu": 6.71}, "volume_above_measured_percent": -3.8}, {"method": "revPBE", "program": "our DFT code", "qualified_as": {"magnetic order": "undecided", "net spin moment": "in its own antiferromagnetic order"}, "values": {"magnetic order": "antiferromagnetic", "net spin moment": 0.0, "spin moment of Eu": 6.82}, "volume_above_measured_percent": 12.1, "vCPU_hours": 6.1, "longest_run": "Our DFT code, revPBE single point with band energies (28 atoms, 120 k-points, bands at 128 k-points, spin-polarised): 6.2 min on 16 vCPUs (AMD EPYC)"}, {"method": "RPBE", "program": "our DFT code", "qualified_as": {"magnetic order": "undecided", "net spin moment": "in its own antiferromagnetic order"}, "values": {"magnetic order": "antiferromagnetic", "net spin moment": 0.0, "spin moment of Eu": 6.83}, "volume_above_measured_percent": 13.9, "vCPU_hours": 4.0, "longest_run": "Our DFT code, RPBE single point with band energies (28 atoms, 96 k-points, bands at 128 k-points, spin-polarised): 3.2 min on 16 vCPUs (AMD EPYC)"}], "GGAs with dispersion forces": [{"method": "BEEF-vdW", "program": "VASP 6.6.1", "qualified_as": {"magnetic order": "undecided"}, "values": {"magnetic order": "ferromagnetic", "net spin moment": 7.0, "spin moment of Eu": 6.86}, "volume_above_measured_percent": 7.2}, {"method": "optB86b-vdW", "program": "VASP 6.6.1", "qualified_as": {"magnetic order": "undecided"}, "values": {"magnetic order": "ferromagnetic", "net spin moment": 6.92, "spin moment of Eu": 6.74}, "volume_above_measured_percent": -2.0}, {"method": "optB88-vdW", "program": "VASP 6.6.1", "qualified_as": {"magnetic order": "undecided"}, "values": {"magnetic order": "ferromagnetic", "net spin moment": 6.92, "spin moment of Eu": 6.75}, "volume_above_measured_percent": -1.4}, {"method": "PBE+D3", "program": "our DFT code", "qualified_as": {"magnetic order": "undecided", "net spin moment": "in its own antiferromagnetic order"}, "values": {"magnetic order": "antiferromagnetic", "net spin moment": 0.0, "spin moment of Eu": 6.75}, "volume_above_measured_percent": -4.9, "vCPU_hours": 3.3, "longest_run": "Our DFT code, PBE+D3 single point with band energies (28 atoms, 120 k-points, bands at 120 k-points, spin-polarised): 4.1 min on 16 vCPUs (Intel Xeon)"}, {"method": "rev-vdW-DF2", "program": "VASP 6.6.1", "qualified_as": {"magnetic order": "undecided"}, "values": {"magnetic order": "ferromagnetic", "net spin moment": 6.91, "spin moment of Eu": 6.74}, "volume_above_measured_percent": -3.1}, {"method": "revPBE+D3", "program": "our DFT code", "qualified_as": {"magnetic order": "undecided", "net spin moment": "in its own antiferromagnetic order"}, "values": {"magnetic order": "antiferromagnetic", "net spin moment": 0.0, "spin moment of Eu": 6.75}, "volume_above_measured_percent": -6.6, "vCPU_hours": 3.1, "longest_run": "Our DFT code, revPBE+D3 single point with band energies (28 atoms, 120 k-points, bands at 120 k-points, spin-polarised): 5.2 min on 16 vCPUs (AMD EPYC)"}, {"method": "rVV10", "program": "VASP 6.6.1", "qualified_as": {"magnetic order": "undecided"}, "values": {"magnetic order": "ferromagnetic", "net spin moment": 6.88, "spin moment of Eu": 6.71}, "volume_above_measured_percent": -0.3}, {"method": "vdW-DF-cx", "program": "VASP 6.6.1", "qualified_as": {"magnetic order": "undecided"}, "values": {"magnetic order": "ferromagnetic", "net spin moment": 6.91, "spin moment of Eu": 6.73}, "volume_above_measured_percent": -4.1}, {"method": "vdW-DF2", "program": "VASP 6.6.1", "qualified_as": {"magnetic order": "undecided", "net spin moment": "in its own antiferromagnetic order"}, "values": {"magnetic order": "antiferromagnetic", "net spin moment": 0.0, "spin moment of Eu": 6.77}, "volume_above_measured_percent": 8.6}, {"method": "vdW-DF3-opt2", "program": "VASP 6.6.1", "qualified_as": {"magnetic order": "undecided"}, "values": {"magnetic order": "ferromagnetic", "net spin moment": 6.91, "spin moment of Eu": 6.73}, "volume_above_measured_percent": -4.0}], "meta-GGAs": [{"method": "LAK", "program": "VASP 6.6.1", "qualified_as": {"magnetic order": "undecided"}, "values": {"magnetic order": "ferromagnetic", "net spin moment": 7.0, "spin moment of Eu": 6.89}, "volume_above_measured_percent": 3.2}, {"method": "r²SCAN", "program": "our DFT code", "qualified_as": {"magnetic order": "undecided"}, "values": {"magnetic order": "ferromagnetic", "net spin moment": 7.0, "spin moment of Eu": 6.85}, "volume_above_measured_percent": 1.1, "vCPU_hours": 1.8, "longest_run": "Our DFT code, r²SCAN single point (14 atoms, 128 k-points, spin-polarised): 37 s on 16 vCPUs (Intel Xeon)"}, {"method": "r²SCAN", "program": "VASP 6.6.1", "qualified_as": {"magnetic order": "undecided"}, "values": {"magnetic order": "ferromagnetic", "net spin moment": 7.0, "spin moment of Eu": 6.83}, "volume_above_measured_percent": 0.8}, {"method": "r²SCAN", "program": "ABINIT 10.8.3", "qualified_as": {"magnetic order": "undecided"}, "values": {"magnetic order": "ferromagnetic", "net spin moment": 6.98, "spin moment of Eu": 6.78}, "volume_above_measured_percent": 0.8}, {"method": "r²SCAN+D3", "program": "our DFT code", "qualified_as": {"magnetic order": "undecided"}, "values": {"magnetic order": "ferromagnetic", "net spin moment": 7.0, "spin moment of Eu": 6.84}, "volume_above_measured_percent": -3.0, "vCPU_hours": 4.7, "longest_run": "Our DFT code, r²SCAN+D3 single point (28 atoms, 120 k-points, spin-polarised): 3.6 min on 16 vCPUs (Intel Xeon)"}, {"method": "r²SCAN+D4", "program": "our DFT code", "qualified_as": {"magnetic order": "undecided"}, "values": {"magnetic order": "ferromagnetic", "net spin moment": 7.0, "spin moment of Eu": 6.85}, "volume_above_measured_percent": -1.5, "vCPU_hours": 3.6, "longest_run": "Our DFT code, r²SCAN+D4 single point (28 atoms, 120 k-points, spin-polarised): 93 s on 16 vCPUs (AMD EPYC)"}, {"method": "r²SCAN+rVV10", "program": "our DFT code", "qualified_as": {"magnetic order": "undecided", "net spin moment": "in its own antiferromagnetic order"}, "values": {"magnetic order": "antiferromagnetic", "net spin moment": 0.0, "spin moment of Eu": 6.83}, "volume_above_measured_percent": -2.9, "vCPU_hours": 5.0, "longest_run": "Our DFT code, r²SCAN+rVV10 single point with band energies (28 atoms, 120 k-points, bands at 125 k-points, spin-polarised): 4.3 min on 16 vCPUs (AMD EPYC)"}], "hybrid functionals": [{"method": "B3LYP", "program": "our DFT code", "qualified_as": {"magnetic order": "undecided"}, "values": {"magnetic order": "ferromagnetic", "net spin moment": 7.0, "spin moment of Eu": 6.93}, "volume_above_measured_percent": 13.2, "vCPU_hours": 8.5, "longest_run": "Our DFT code, B3LYP single point (28 atoms, 4 k-points, spin-polarised): 5.0 min on 32 vCPUs (AMD EPYC)"}, {"method": "HSE06", "program": "our DFT code", "qualified_as": {"magnetic order": "undecided"}, "values": {"magnetic order": "ferromagnetic", "net spin moment": 7.0, "spin moment of Eu": 6.93}, "volume_above_measured_percent": 5.9, "vCPU_hours": 6.7, "longest_run": "Our DFT code, HSE06 relaxation (14 atoms, 8 k-points, spin-polarised, 6 steps): 3.5 min on 16 vCPUs (Intel Xeon)"}, {"method": "HSE06+D3", "program": "our DFT code", "qualified_as": {"magnetic order": "undecided", "net spin moment": "in its own antiferromagnetic order"}, "values": {"magnetic order": "antiferromagnetic", "net spin moment": 0.0, "spin moment of Eu": 6.91}, "volume_above_measured_percent": -6.1, "vCPU_hours": 8.9, "longest_run": "Our DFT code, HSE06+D3 single point (28 atoms, 3 k-points, spin-polarised): 4.7 min on 16 vCPUs (AMD EPYC)"}, {"method": "HSEsol", "program": "our DFT code", "qualified_as": {"magnetic order": "undecided"}, "values": {"magnetic order": "ferromagnetic", "net spin moment": 7.0, "spin moment of Eu": 6.92}, "volume_above_measured_percent": -0.2, "vCPU_hours": 23, "longest_run": "Our DFT code, HSEsol relaxation (14 atoms, 8 k-points, spin-polarised, 5 steps): 14 min on 16 vCPUs (Intel Xeon)"}, {"method": "PBE0", "program": "our DFT code", "qualified_as": {"magnetic order": "undecided"}, "values": {"magnetic order": "ferromagnetic", "net spin moment": 7.0, "spin moment of Eu": 6.93}, "volume_above_measured_percent": 5.7, "vCPU_hours": 8.1, "longest_run": "Our DFT code, PBE0 single point (28 atoms, 4 k-points, spin-polarised): 4.7 min on 32 vCPUs (AMD EPYC)"}, {"method": "r²SCAN0", "program": "our DFT code", "qualified_as": {"magnetic order": "undecided"}, "values": {"magnetic order": "ferromagnetic", "net spin moment": 7.0, "spin moment of Eu": 6.95}, "volume_above_measured_percent": 2.7, "vCPU_hours": 13, "longest_run": "Our DFT code, r²SCAN0 relaxation (28 atoms, 4 k-points, spin-polarised, 5 steps): 11 min on 32 vCPUs (Intel Xeon)"}, {"method": "r²SCANh", "program": "our DFT code", "qualified_as": {"magnetic order": "undecided"}, "values": {"magnetic order": "ferromagnetic", "net spin moment": 7.0, "spin moment of Eu": 6.92}, "volume_above_measured_percent": 2.4, "vCPU_hours": 9.9, "longest_run": "Our DFT code, r²SCANh single point (28 atoms, 4 k-points, spin-polarised): 6.3 min on 32 vCPUs (Intel Xeon)"}]}, "without_a_value": [{"methods": ["SCAN in VASP"], "why": "Our set-up doesn't run it."}, {"methods": ["revTPSS in VASP"], "why": "Our set-up doesn't run it."}, {"methods": ["MS2 in VASP"], "why": "Our set-up doesn't run it."}, {"methods": ["r²SCAN-L in VASP"], "why": "Our set-up doesn't run it."}, {"methods": ["OFR2 in VASP"], "why": "Our set-up doesn't run it."}, {"methods": ["linear response for U and V", "linear response for U and V in r²SCAN"], "why": "Our set-up doesn't run it: Linear response is set up here to give a U to the d shells of Sc to Cu, Y to Ag and Hf to Au, and this crystal has none of those."}]}